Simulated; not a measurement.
{"formula": "HfMnAs", "space_group": "P2_1/m", "property": "relaxed structure and formation energy", "method": {"name": "r²SCAN", "program": "dft", "known_error": "On magnetic metals in our tests, it missed measured formation enthalpies by 0.08 eV per atom and volumes by 2% on average. Its competing phases and elements may have used any of our builds. Put on one zero, their energies agreed within 0.13 meV per atom in nine of ten, but about one magnetic run in fifty ended in another state."}, "notes": ["A learned potential took the relaxation's first steps, and DFT finished it. No distortion of lower symmetry was looked for, except any that an order of spins or orbitals brings, so the crystal may be unstable against one.", "The values with spin–orbit coupling rest on a further run, with no atom moved and the spins started along c. All the others leave it out.", "The hull is built from a list of measured and predicted phases of these elements, in the same method. Most of those were relaxed by a learned potential and then loosely by DFT, which in a few left the potential's cell as it was.", "In our tests the cohesive energies of 22 transition metals missed by 0.4 eV per atom on average, and a compound carries its elements' errors in proportion.", "The states at the Fermi level are averaged over about 0.1 eV.", "A label such as Hf1 counts that element's sites, in the structure's order.", "r²SCAN can give a metal moments that are too large, or that the real one lacks, and can choose the wrong order.", "r²SCAN's large moments on Mn made several metals' volumes over 5% too large in our tests."], "values": {"formation_energy_eV_per_atom": -0.755, "energy_above_hull_meV_per_atom": 13, "cohesive_energy_eV_per_atom": 4.91, "band_gap_eV": 0.0, "states_at_fermi_level_per_eV_per_atom": 0.46, "unenhanced_sommerfeld_coefficient_mJ_per_K2_per_mol_of_atoms": 1.08, "density_g_per_cm3": 10.68, "volume_Å3_per_atom": 15.97, "magnetic_order": "ferrimagnetic", "kind_of_order_is_decided_in_this_method": true, "net_moment_μB_per_formula_unit": 0.78, "formation_energy_with_spin_orbit_eV_per_atom": -0.755, "band_gap_with_spin_orbit_eV": 0.0, "states_at_fermi_level_with_spin_orbit_per_eV_per_atom": 0.46, "dimensions_of_bonding": 3, "is_polar": false, "nearest_neighbours_Å": {"Mn–As": 2.48, "Hf–As": 2.73}, "neighbours": {"Hf1": "5 As (2 at 2.74 and 3 at 2.75 Å), 7 Mn at 2.96 to 3.09 Å and 3 Hf (1 at 3.47, 1 at 3.55 and 1 at 3.56 Å)", "Hf2": "5 As (2 at 2.73, 2 at 2.75 and 1 at 2.80 Å), 5 Mn (2 at 3.00, 2 at 3.01 and 1 at 3.28 Å) and 7 Hf at 3.32 to 3.68 Å", "Hf3": "5 As (3 at 2.73 and 2 at 2.74 Å), 6 Mn at 2.94 to 3.39 Å and 4 Hf (2 at 3.42, 1 at 3.47 and 1 at 3.54 Å)", "Mn1": "4 As (2 at 2.49, 1 at 2.51 and 1 at 2.57 Å), 3 Mn (2 at 2.71 and 1 at 2.86 Å) and 5 Hf (2 at 2.94, 2 at 2.96 and 1 at 3.08 Å) [MnAs₄ tetrahedron, angles 95 to 118°]", "Mn2": "4 As (2 at 2.48, 1 at 2.55 and 1 at 2.58 Å), 2 Mn at 2.75 Å and 6 Hf at 2.98 to 3.28 Å [MnAs₄ tetrahedron, angles 96 to 118°]", "Mn3": "4 As (2 at 2.49, 1 at 2.57 and 1 at 2.58 Å), 1 Mn at 2.86 Å and 7 Hf (2 at 2.98, 4 at 3.01 and 1 at 3.39 Å) [MnAs₄ tetrahedron, angles 95 to 117°]", "As1": "5 Mn (4 at 2.49 and 1 at 2.51 Å) and 4 Hf (1 at 2.73, 2 at 2.74 and 1 at 2.75 Å)", "As2": "3 Mn (1 at 2.55, 1 at 2.57 and 1 at 2.58 Å) and 6 Hf (2 at 2.73, 2 at 2.74 and 2 at 2.75 Å)", "As3": "4 Mn (2 at 2.48, 1 at 2.57 and 1 at 2.58 Å) and 5 Hf (2 at 2.73, 2 at 2.75 and 1 at 2.80 Å)"}, "lowest_mixture_of_other_formulas": [{"formula": "HfAs", "space_group": "P6_3/mmc", "share_of_atoms": 0.667, "formation_energy_eV_per_atom": -1.151, "structure_is_from": "the Materials Project"}, {"formula": "Mn", "share_of_atoms": 0.333}], "energy_above_that_mixture_meV_per_atom": 13}, "structure": {"cell": {"a": 6.714, "b": 3.676, "c": 11.649, "beta": 89.65}, "sites": [["Hf", "2e", 0.0399, 0.25, 0.2824], ["Hf", "2e", 0.5392, 0.25, 0.3831], ["Hf", "2e", 0.6534, 0.25, 0.0864], ["Mn", "2e", 0.0042, 0.25, 0.9146], ["Mn", "2e", 0.1338, 0.25, 0.5419], ["Mn", "2e", 0.6321, 0.25, 0.7959], ["As", "2e", 0.2465, 0.25, 0.0783], ["As", "2e", 0.2573, 0.25, 0.7482], ["As", "2e", 0.7574, 0.25, 0.5874]], "relaxed_in": "r²SCAN", "before_relaxation": {"source": "a calculated one from the Open Quantum Materials Database", "space_group": "P2_1/m", "cell": {"a": 6.627, "b": 3.704, "c": 11.458, "beta": 90.1}, "sites": [["Hf", "2e", 0.0351, 0.25, 0.286], ["Hf", "2e", 0.5355, 0.25, 0.3803], ["Hf", "2e", 0.653, 0.25, 0.0845], ["Mn", "2e", 0.0036, 0.25, 0.9144], ["Mn", "2e", 0.1345, 0.25, 0.5405], ["Mn", "2e", 0.6356, 0.25, 0.7952], ["As", "2e", 0.2418, 0.25, 0.0803], ["As", "2e", 0.2614, 0.25, 0.7495], ["As", "2e", 0.7598, 0.25, 0.5855]]}}, "notes_on_the_results": {"notes": ["Through its 5 As, Hf1 shares edges with 5 Hf and 7 Mn, and corners with 11 Hf (Hf–As–Hf 118 to 138°) and 5 Mn. Through its 5 As, Hf2 shares edges with 7 Hf and 5 Mn, and corners with 8 Hf (Hf–As–Hf 137 to 138°) and 8 Mn. Through its 5 As, Hf3 shares edges with 6 Hf and 6 Mn, and corners with 7 Hf (Hf–As–Hf 118 to 137°) and 9 Mn. Through its 4 As, Mn1 shares edges with 5 Hf and 3 Mn, and corners with 8 Hf and 8 Mn (Mn–As–Mn 95 to 138°). Through its 4 As, Mn2 shares edges with 6 Hf and 2 Mn, and corners with 9 Hf and 7 Mn (Mn–As–Mn 96 to 132°). Through its 4 As, Mn3 shares edges with 7 Hf and 1 Mn, and corners with 5 Hf and 11 Mn (Mn–As–Mn 95 to 138°).", "The formation energy is relative to hcp Hf, antiferromagnetic δ-Mn (lower in r²SCAN than its usual form) and black As (not its usual form).", "Another structure of this formula, one built by analogy with a form of HfFeAs, in space group Pnma, lies 8 meV per atom below the crystal. That structure has a formation energy of −0.762 eV per atom and 15.9 Å³ per atom, and is listed with 12 atoms in its primitive cell. On its own mesh of k-points, that structure's gap is zero in r²SCAN (a full calculation may find another magnetic order, and a gap that differs by about 1 eV)."]}, "run_times": {"relaxation_and_ground_state": ["The learned potential PET-OMat, first guess at the structure, which DFT may not use (18 atoms): 10 s on 4 vCPUs (Intel Xeon).", "r²SCAN single point (18 atoms, 36 k-points, spin-polarised): 46 s on 4 vCPUs (Intel Xeon).", "r²SCAN single point, 53 runs: from 13 s (18 atoms, 135 k-points, spin-polarised, light settings) to 1.7 min (36 atoms, 72 k-points, spin-polarised, light settings) on 16 vCPUs, summing to 34 min.", "r²SCAN relaxation, 3 runs (spin-polarised, 5 steps): from 72 s (18 atoms, 150 k-points) to 98 s (36 atoms, 80 k-points) on 16 vCPUs (Intel Xeon), summing to 4.2 min.", "r²SCAN single point (18 atoms, 135 k-points, spin-polarised, light settings): 63 s on 16 vCPUs (Intel Xeon).", "r²SCAN single point with band energies (18 atoms, 300 k-points, bands at 211 k-points, spin-polarised): 2.0 min on 16 vCPUs (Intel Xeon).", "r²SCAN single point with density of states (18 atoms, 72 k-points, 576-point k-mesh for the density of states, spin-polarised): 58 s on 16 vCPUs (Intel Xeon).", "r²SCAN+SOC single point with density of states (18 atoms, 72 k-points, 576-point k-mesh for the density of states): 4.1 min on 16 vCPUs (Intel Xeon).", "Together these used 12 vCPU-hours."]}}